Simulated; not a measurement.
{"formula": "Nb3Rh", "space_group": "Pm-3n", "property": "electron–phonon coupling and superconductivity", "method": {"name": "Harmonic phonons and their coupling to the electrons by linear response in r²SCAN, without spin–orbit coupling, and then the isotropic Eliashberg equations, with an assumed μ* of 0.13, the conventional value (arXiv:cond-mat/9604124), which we take at the phonons' root mean square energy", "program": "dft", "known_error": "In our tests on 39 superconductors it gave 0.3 to 5.5 times the measured transition temperature, and typically 1.3 times, on 20 its λ was typically 1.5 times the value inferred from experiment, and a few metals that hardly superconduct, or don't, got transitions of up to 12 K."}, "notes": ["The mesh of phonons stands for a supercell 15 Å wide. The electrons' smearing of 0.4 eV, with which the phonons were calculated, can hide a weak charge-density wave. For the sums over the Fermi surface, the phonons and their coupling were interpolated onto a much denser mesh.", "Our own script gets the gap at 0 K, which is Δ and not 2Δ, from the isotropic transition by Mitrović's fit, the coherence length from that gap, and the penetration depth from λ and the plasma energy, as means over directions for a crystal without defects."], "caution": "Some of these results are doubtful; see the notes after them.", "values": {"electron_phonon_coupling_lambda": 0.43, "lambda_by_the_element_that_moves": {"Nb": 0.29, "Rh": 0.14}, "three_lowest_branches_share_of_lambda_percent": 11, "most_strongly_coupled_share_of_the_zone_that_gives_half_of_lambda_percent": 48, "superconducting_temperature_K": 0.54, "superconducting_temperature_at_other_mu_star_K": {"0.10": 1.1, "0.16": 0.2}, "superconducting_temperature_anisotropic_K": 0.6, "superconducting_temperature_by_mcmillans_formula_K": 0.59, "superconducting_temperature_by_allen_and_dynes_formula_K": 0.6, "superconducting_gap_meV": 0.082, "london_penetration_depth_nm": 61, "coherence_length_nm": 800, "sommerfeld_coefficient_with_phonon_enhancement_mJ_per_K2_per_mol_of_formula_units": 6.7, "states_of_both_spins_at_fermi_level_per_eV_per_atom": 0.5, "plasma_energy_eV": 3.9, "root_mean_square_fermi_speed_1e6_m_per_s": 0.44, "coupling_weighted_logarithmic_mean_phonon_energy_meV": 18, "coupling_weighted_root_mean_square_phonon_energy_meV": 19, "lambda_times_mean_square_phonon_energy_meV2": 150, "phonon_energy_below_which_half_of_lambda_lies_meV": 17, "highest_phonon_energy_meV": 36}, "measured": ["The measured superconducting critical temperature is 2.5 K (quoted by Alekseevskii, Soviet Physics Uspekhi, 1968).", "Measured: superconducting temperature 2.64 K (A15).", "Measured: superconducting temperature 2.5 K."], "structure": {"cell": {"a": 5.149}, "sites": [["Nb", "6c", 0.25, 0, 0.5], ["Rh", "2a", 0, 0, 0]], "relaxed_in": "r²SCAN", "starting_structure": "a measured one from the Crystallography Open Database"}, "ground_state": {"method": "r²SCAN", "program": "dft", "energy_above_hull_meV_per_atom": 0, "magnetic_order": "none"}, "notes_on_the_results": {"notes": ["The density of states is averaged over much less than 0.1 eV, and a mean over that range differs from it.", "The anisotropic transition temperature is from equations that let the gap vary over the Fermi surface, and follow the density of states away from the Fermi level. At a quarter of that temperature, the middle 90% of the states at the Fermi level have gaps of 0.070 to 0.105 meV, a spread of 39% of their mean. With a transition under 1 K, that spread is unsure, and isn't among the values.", "With an eighth of the points on the mesh for the Fermi surface, λ comes out 4% lower, and the transition 0.1 K lower. The full mesh's density of states is within 3% of the converged one. The phonons' own mesh wasn't refined. The phonons were calculated directly at none of the wavevectors that would double the primitive cell, so an instability there could be missed."]}, "run_times": {"this_property": ["r²SCAN single point, 2 runs (8 atoms): 4 s (5×5×5 k-mesh) and 10 s (686 k-points) on 4 vCPUs (AMD EPYC).", "r²SCAN relaxation (8 atoms, 7×7×7 k-mesh, 4 steps): 9 s on 4 vCPUs (AMD EPYC).", "r²SCAN DFPT electron–phonon coupling with its ground state, Boltzmann resistivity and Eliashberg equations (8 atoms, 6×6×6 k-mesh, 3×3×3 q-mesh, 16×16×16 fine k- and q-mesh): 39 min on 60 vCPUs (Intel Xeon).", "Together these used 39 vCPU-hours."]}}